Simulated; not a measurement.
{"formula": "MgZnS2", "space_group": "Cm", "property": "electronic permittivity and Born charges", "method": {"name": "HSE06 perturbation theory, with the ions held, on the structure from r²SCAN", "program": "dft", "known_error": "In our tests of HSE06 on 19 crystals without moments, the electronic permittivity was typically 2% from the measured one, and at worst 35% too low."}, "notes": ["The indices and the reflectance, at normal incidence, hold well below the gap and above the vibrations, and the polarisability is by Clausius and Mossotti's relation. A single permittivity is a mean over directions, and the single index and the reflectance follow from the mean electronic permittivity. The principal indices are listed lowest first, and the birefringence is their spread.", "Tensors have x along a and y in the plane of a and b, and a Born tensor is that of the atom at its site's listed position, with a row for each direction of the field. An element's sites are numbered in the structure's order.", "The structure's stability wasn't tested in HSE06.", "The remaining notes are on the crystal's structure and ground state.", "The gap in r²SCAN is typically 20 to 30% too narrow, by our tests."], "caution": "Some of these results are doubtful; see the notes after them.", "structure": {"cell": {"a": 14.416, "b": 3.909, "c": 6.788, "beta": 117.96}, "sites": [["Mg", "2a", 0, 0, 0], ["Mg", "2a", 0.2449, 0, 0.9081], ["Zn", "2a", 0.494, 0, 0.4919], ["Zn", "2a", 0.7488, 0, 0.4172], ["S", "2a", 0.0535, 0, 0.7088], ["S", "2a", 0.3083, 0, 0.3136], ["S", "2a", 0.5636, 0, 0.2397], ["S", "2a", 0.8093, 0, 0.8012]], "relaxed_in": "r²SCAN", "starting_structure": "a calculated one from the Alexandria database"}, "values": {"electronic_permittivity": 4.37, "refractive_index": 2.09, "principal_refractive_indices": [2.071, 2.091, 2.108], "birefringence": 0.037, "reflectance_below_the_gap": 0.124, "electronic_polarisability_Å3_per_formula_unit": 10.7, "electronic_permittivity_tensor": [[4.44, 0, 0.03], [0, 4.37, 0], [0.03, 0, 4.3]], "born_charges_e": [{"site": "Mg1", "mean": 1.94, "tensor": [[1.82, 0, 0.09], [0, 1.81, 0], [0.09, 0, 2.18]]}, {"site": "Mg2", "mean": 1.94, "tensor": [[1.95, 0, 0.02], [0, 1.81, 0], [0.02, 0, 2.06]]}, {"site": "Zn1", "mean": 1.99, "tensor": [[2.19, 0, -0.03], [0, 2.07, 0], [-0.02, 0, 1.7]]}, {"site": "Zn2", "mean": 1.98, "tensor": [[2.05, 0, 0.05], [0, 2.08, 0], [0.04, 0, 1.82]]}, {"site": "S1", "mean": -1.96, "tensor": [[-1.79, 0, -0.06], [0, -2.16, 0], [-0.04, 0, -1.94]]}, {"site": "S2", "mean": -2.01, "tensor": [[-2.13, 0, -0.07], [0, -2.09, 0], [-0.04, 0, -1.81]]}, {"site": "S3", "mean": -1.97, "tensor": [[-2.23, 0, 0], [0, -1.73, 0], [-0.02, 0, -1.94]]}, {"site": "S4", "mean": -1.91, "tensor": [[-1.87, 0, 0], [0, -1.79, 0], [-0.02, 0, -2.09]]}]}, "ground_state": {"method": "r²SCAN", "program": "dft", "energy_above_hull_meV_per_atom": 28, "magnetic_order": "none"}, "notes_on_the_results": {"notes": ["Those differ slightly, which adds to the error of any difference between the runs, and can by itself fail a check.", "The field's k-mesh was a little too coarse. So HSE06's response is corrected by two thirds of the change that r²SCAN shows from that mesh to a converged one, since HSE06's electronic permittivity changed by about that share in our tests. Uncorrected, the mean electronic permittivity is 4.25."]}, "run_times": {"this_property": ["HSE06 single point (8 atoms, 16 k-points): 7 s on 16 vCPUs (AMD EPYC).", "HSE06 DFPT permittivity and Born charges with their ground state (8 atoms, 16 k-points): 6.0 min on 16 vCPUs (Intel Xeon).", "r²SCAN DFPT permittivity and Born charges with their ground state (8 atoms, 16 k-points): 46 s on 4 vCPUs (Intel Xeon).", "r²SCAN DFPT permittivity and Born charges with their ground state (8 atoms, 60 k-points, further k-points of its own for the field's response): 21 s on 16 vCPUs (Intel Xeon).", "Together these used 1.8 vCPU-hours."]}}